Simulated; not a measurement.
{"step": "Mo(NH3)Cl3* → Mo(NH2)Cl3* + H*", "face": "β-Mo₂N(001)", "about": "Part of a network of reactions for the thermal atomic layer deposition of Mo2N on itself. The slab was cut from the crystal at rev-vdW-DF2's lattice (a = 4.244, c = 7.987 Å), and is 10.3 Å thick, with its lowest 67% of atoms held and Mo and N outermost. In rev-vdW-DF2 it had the lowest surface energy of 12 endings with the film's own formula, of 8 low-index faces that aren't polar, each in its smallest cell. In rev-vdW-DF2's tests of this slab with Cl, CO and an adatom, a finer k-mesh than the energies' moved an energy of adsorption by up to 0.03 eV (1.3%), a wider cell (where the site was the same) by 0.01 eV (0.4%), and more held layers by 0.01 eV (0.6%), where the percentages are of those energies' mean size. In rev-vdW-DF2 3.5% of the bulk crystal's phonon modes are imaginary, down to 125i cm⁻¹, so it may distort, though this slab didn't. By that functional's static energies this ending would take up more N wherever the film is stable, so a lone fragment here binds to a face that would probably be partly covered. Vibrations are taken on a rigid slab, so by the reduced mass the stretch of a bond to one of its N, other than H's, can be a quarter or more too low. The film is taken to be this form of the crystal, though it may grow in another, or be amorphous.", "method": "Plane-wave PAW DFT in our DFT code. rev-vdW-DF2 made the structures and vibrations, from starts that learned potentials proposed, and r²SCAN+rVV10, optB88-vdW and RPBE are single points on those structures. optB88-vdW is close kin to rev-vdW-DF2, so their agreement shows little, and RPBE has no dispersion, so it binds large fragments too weakly. A star marks what is adsorbed. Each fragment is alone in its cell on a clean face, where a film that grows is crowded and rough. Energies are electronic, with no zero-point energy unless they say so. The slab is Mo72N36, with its lowest 72 atoms held, in a cell of 1.08 nm² by 27.5 Å, with a dipole correction. Its k-mesh is 2×2 shifted for structures and 3×3 shifted for energies, which are extrapolated from a Gaussian smearing of 0.2 eV. Each energy had a search for lower electronic states. rev-vdW-DF2's also tested for a magnet, and the other methods have spin only where it found one. Wavenumbers are with the slab held still, so by the reduced mass the stretch of a bond to one of its atoms is too low, by up to about half where that atom is much the lighter. Reactants and products are each at their lowest found, and apart, from runs that aren't among those timed here. Atoms count as bonded within 1.22 times the sum of their covalent radii plus 0.1 Å, and hollows of different stacking aren't told apart.", "search": "The learned potential PET-MAD began 18 scans and 40 guesses with the bonds half made, and refined the lowest, which it also tried at 24 other places. Another learned potential climbed from 32 copies of the lowest tops. DFT tried 2 of the lowest paths, and a lower one may exist. Moves between sites and conformers are taken to be faster than the step. One calculator jumped between all these structures, which is the likely cause of any warning on its trajectory's energy.", "known_errors": ["Against 15 barriers of small molecules on Ru, Rh, Ir and NiAl, derived from measurements (three are those of functionals that match molecular beams, one of them RPBE), the mean absolute error was 0.41 eV (46% of the mean size) in rev-vdW-DF2, 0.50 (55%) in r²SCAN+rVV10, 0.35 (39%) in optB88-vdW and 0.16 (18%) in RPBE. On average rev-vdW-DF2 put the 7 from the gas 0.56 eV (77%) too low, the 5 splittings on the surface 0.29 eV (31%) too low and the 3 recombinations 0.28 eV (22%) too high. In rev-vdW-DF2, 29 differences between them of over 0.2 eV (0.87 on average) were 58% off, and 86% had the right sign. So rev-vdW-DF2 missed our pass mark (0.2 eV and 25%, with differences under 50% off and 85% right in sign). RPBE met it. Trends between faces are barely tested. No measured case had a halogen, a precursor or a large ligand, or was on Mo or a silicide.", "In all 26 whole reactions that were checked against tabulated enthalpies (of metal halides, carbonyls and RuO₄), all four methods put the way from the gaseous precursor to the film too far uphill, by a mean 1.6 to 1.9 eV a molecule (47% to 57% of the mean size). Their spread doesn't show this error, and how it's shared among the steps is unknown.", "A random 162 steps were searched again on PET-MAD alone, about three times as hard and from another seed. In rev-vdW-DF2 its top was over 0.1 eV lower (about 14% of a typical barrier) in 24, and that much higher in 11. Only 10 of the lower ones were converged saddles that lead to the products, and those were at most 0.5 eV lower.", "As a test of the program alone, VASP made r²SCAN+rVV10 single points on the same structures for 1099 steps of smaller fragments without spin. Its barriers differed from our DFT code's by a mean 0.004 eV (0.6% of their mean size), and by at most 0.03."], "outcome": "The top is a saddle that was converged on DFT's forces, with a negative curvature along its mode. DFT relaxations from its two sides gave the structures before and after it. Those could stop at 0.05 eV/Å, so either may be a shelf and no true minimum.", "top_above_the_reactants_eV": {"rev-vdW-DF2": 0.86, "r²SCAN+rVV10": 0.7, "optB88-vdW": 0.94, "RPBE": 1.07, "range": "0.37 eV, 41% of their mean size (0.24 eV without RPBE)"}, "reaction_energy_eV": {"rev-vdW-DF2": -0.81, "r²SCAN+rVV10": -0.99, "optB88-vdW": -0.71, "RPBE": -0.53, "range": "0.46 eV, 61% of their mean size (0.28 eV without RPBE)", "signs": "agree"}, "rates": {"about": "By transition-state theory, at kT/h over the highest in free energy of the top and the two sides, with no tunnelling, diffusion or count of equivalent paths. Where two fragments meet, a constant is per site, and is to be multiplied by both coverages. The adsorbate's atoms vibrate harmonically on a rigid slab, with imaginary modes and those under 50 cm⁻¹ raised to that, which understates the entropy of what is loosely bound.", "°C": [200, 300, 400], "forward": {"rev-vdW-DF2_zero_point_change_to_the_top_eV": -0.17, "rev-vdW-DF2_prefactor_over_the_top_at_300_°C_per_s": "1.2e+12", "log10_rate_constant_per_s": {"rev-vdW-DF2": [4.8, 6.0, 7.0], "r²SCAN+rVV10": [6.4, 7.4, 8.1], "optB88-vdW": [3.9, 5.3, 6.3], "RPBE": [2.5, 4.2, 5.3], "range": [3.9, 3.2, 2.8], "range_without_RPBE": [2.5, 2.1, 1.8]}}, "backward": {"rev-vdW-DF2_zero_point_change_to_the_top_eV": 0.01, "rev-vdW-DF2_prefactor_over_the_top_at_300_°C_per_s": "1.7e+13", "log10_rate_constant_per_s": {"rev-vdW-DF2": [-4.7, -1.5, 0.7], "r²SCAN+rVV10": [-5.0, -1.8, 0.5], "optB88-vdW": [-4.6, -1.4, 0.8], "RPBE": [-4.0, -1.0, 1.2], "range": [1.0, 0.8, 0.7], "range_without_RPBE": [0.4, 0.4, 0.3]}}}, "in_rev-vdW-DF2": {"apart": {"Mo(NH3)Cl3*": "Mo to 4 Mo; Cl to 1 Mo (×3)", "Mo(NH2)Cl3*": "Mo to 4 Mo; Cl to 1 Mo (×3); N to 1 Mo", "H*": "H to 4 Mo"}, "along_the_path": {"before": {"eV_against_the_top_on_the_structures_mesh": -0.81, "parting_N5–H6_Å": 1.02, "bonded": "Mo to 4 Mo; Cl to 1 Mo (×3)"}, "top": {"eV_against_the_top_on_the_structures_mesh": 0.0, "parting_N5–H6_Å": 1.3, "bonded": "Mo to 4 Mo; Cl to 1 Mo (×3); N to 1 Mo; H to 1 Mo"}, "after": {"eV_against_the_top_on_the_structures_mesh": -1.57, "parting_N5–H6_Å": 2.9, "bonded": "Mo to 4 Mo; Cl to 1 Mo (×3); N to 1 Mo; H to 4 Mo"}}, "at_the_top": {"bonds_to_the_slab_Å": {"Mo1–Mo(s)": [2.77, 2.86, 2.88, 3.01], "Cl2–Mo(s)": [2.5], "Cl3–Mo(s)": [2.5], "Cl4–Mo(s)": [2.49], "N5–Mo(s)": [2.31], "H6–Mo(s)": [1.92]}, "own_bonds_Å": {"Mo1–Cl2": 2.42, "Mo1–Cl3": 2.42, "Mo1–Cl4": 2.42, "Mo1–N5": 2.18, "N5–H6": 1.3, "N5–H7": 1.03, "N5–H8": 1.03}, "bader_charge_e": -1.01, "bader_charges_e": {"Mo1": 0.97, "Cl2": -0.58, "Cl3": -0.59, "Cl4": -0.57, "N5": -1.08, "H6": 0.08, "H7": 0.39, "H8": 0.38}, "work_function_eV": {"clean": 4.15, "with_it": 4.0}, "d_band_centre_of_the_bonded_atoms_when_clean_eV": -0.3, "moment_of_the_cell_μB": 0.96, "largest_move_of_a_slab_atom_Å": 0.15, "wavenumbers_cm-1": "1050i 66 74 81 143 150 162 165 187 197 205 263 286 308 320 385 489 660 934 1169 1422 1515 3280 3363", "structure_Å": "Mo1 0.00 0.00 1.77; Cl2 1.64 -1.70 2.27; Cl3 -1.66 1.69 2.26; Cl4 1.71 1.66 2.22; N5 -1.57 -1.47 2.09; H6 -2.37 -2.09 1.27; H7 -2.32 -1.02 2.64; H8 -1.22 -2.28 2.61; Mo(s) 1.58 1.55 -0.26; Mo(s) -1.37 -1.37 -0.21; Mo(s) 1.55 -1.40 -0.21; Mo(s) -1.36 1.56 -0.21"}}, "doubts": ["Some of these results are doubtful; see the notes after them."], "notes_on_the_results": {"doubts": ["Mo(NH2)Cl3* has a moment in r²SCAN+rVV10 that differs from rev-vdW-DF2's by over 2 μB, so that energy may include the slab's own magnetism.", "The top has a moment in r²SCAN+rVV10 that differs from rev-vdW-DF2's by over 2 μB, so that energy may include the slab's own magnetism."]}, "run_times": ["a search for a fragment's poses with the learned potential PET-MAD (116 atoms): 1,094 s on 16 vCPUs (AMD EPYC).", "a search for a step's saddles with the learned potential PET-MAD (116 atoms): 1,648 s on 16 vCPUs (AMD EPYC).", "rev-vdW-DF2 search for a saddle and its ends in our DFT code, with the learned potential PET-MAD choosing the steps (116 atoms): 2,444 s on 16 vCPUs (Intel Xeon).", "rev-vdW-DF2 relaxation of a slab in our DFT code (108 atoms): 56 s on 16 vCPUs (AMD EPYC).", "rev-vdW-DF2 single point on a slab in our DFT code, with a search for lower electronic states, 2 runs (108 atoms): 31 to 1,487 s each on 16 vCPUs (AMD EPYC, Intel Xeon).", "r²SCAN+rVV10 single point on a slab in our DFT code, with a search for lower electronic states (108 atoms): 227 s on 16 vCPUs (AMD EPYC).", "optB88-vdW single point on a slab in our DFT code, with a search for lower electronic states (108 atoms): 95 s on 16 vCPUs (Intel Xeon).", "RPBE single point on a slab in our DFT code, with a search for lower electronic states (108 atoms): 122 s on 16 vCPUs (Intel Xeon).", "searches for saddles and their ends with a learned potential, and not DFT (116 atoms): 22 s on one shared H100.", "rev-vdW-DF2 single point on a slab in our DFT code, with a search for lower electronic states (116 atoms): 320 s on 32 vCPUs (Intel Xeon).", "r²SCAN+rVV10 single point on a slab in our DFT code, with a search for lower electronic states (116 atoms): 595 s on 32 vCPUs (Intel Xeon).", "optB88-vdW single point on a slab in our DFT code, with a search for lower electronic states (116 atoms): 231 s on 32 vCPUs (AMD EPYC).", "RPBE single point on a slab in our DFT code, with a search for lower electronic states (116 atoms): 378 s on 32 vCPUs (Intel Xeon).", "rev-vdW-DF2 force constants of an adsorbate by finite differences in our DFT code, 2 runs (116 atoms): 1,586 to 2,639 s each on 16 vCPUs (Intel Xeon)."]}